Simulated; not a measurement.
{"formula": "ZnWO4", "space_group": "P2/c", "property": "point defect", "of": {"defect": "interstitial Zn"}, "method": {"name": "r²SCAN supercell at one k-point, searched from several starting structures in PBEsol, relaxed in VASP, given its energies by single points in our DFT code, corrected for its size, and set against HSE06's band edges", "program": "VASP 6.6.1 for the supercells' structures, with our DFT code for their energies, our DFT code for the band edges and the permittivity, our DFT code for the search for higher spins, and pydefect 0.10.1 for the correction", "known_error": "This sort of defect wasn't checked systematically, but donors' levels deeper than 0.1 eV were 0.4 eV from measured ones on average, and anion vacancies' 0.6 eV; formation energies were 0.5 eV off for Schottky and Frenkel pairs, nearly all in halides, and a like calculation of neutral oxygen vacancies was 0.8 eV off. All those tests but the oxygen vacancies' had VASP's energies for the supercells, and not our DFT code's. For those energies the cells weren't relaxed again in our DFT code, which would usually change the energies only slightly. A capture's relaxation and emission peak are more sensitive to that."}, "notes": ["Charges from +2 to 0 were calculated, in a supercell of 96 atoms whose images lie 11.0 Å apart. There, at one mean-value k-point, away from Γ, VASP relaxed six defect structures with PBEsol, and then, with r²SCAN, the best at each charge that the defect held. A relaxation stops, often at its first step in the second functional, once it is predicted to gain under 4 meV more in the first or 8 meV in the second, and that gain is counted. One that runs out of steps may have up to 50 meV left. The size correction (after Kumagai and Oba) uses a static permittivity of 14 to 22 by axis.", "The remaining notes are on the crystal's structure and ground state.", "In a wide-gap oxide of Ti, V, Nb, Ta, Mo or W, the gap in r²SCAN is typically 0 to 15% below the measured edge of absorption, by our tests."], "caution": "Some of these results are doubtful; see the notes after them.", "values": {"host_band_gap_eV": 4.39, "stable_charges": null, "transition_levels": [{"charges": "+2/+1", "above_valence_band_eV": 3.7, "below_conduction_band_eV": 0.68}, {"charges": "+1/0", "above_valence_band_eV": null, "below_conduction_band_eV": null}], "formation_energy_with_fermi_level_at_valence_band_top_eV": {"+2": -4.6, "+1": -0.89, "0": null}, "formation_energy_with_fermi_level_in_mid_gap_eV": -0.21, "growth_for_these_energies": {"favours_the_defect": "most", "chemical_potentials_from_elements_at_0_K_eV": {"Zn": -0.12}, "in_equilibrium_with": ["solid ZnO from the Materials Project", "solid Zn₂W₃O₈ from our own calculations"]}, "opposite_growth": {"chemical_potentials_from_elements_at_0_K_eV": {"Zn": -2.49}, "in_equilibrium_with": ["O₂ gas at 1000 K and 1 bar", "solid WO₃ from the Materials Project"], "adds_to_formation_energy_eV": 2.38}, "unpaired_electrons": {"+2": 0, "+1": 1, "0": null}, "capture_of_a_carrier": {"charge_before": 1, "captures": "hole", "zero_phonon_line_eV": 3.7, "relaxation_energy_eV": 0.41, "mean_phonon_energy_meV": 76, "huang_rhys_factor": null, "classical_barrier_to_nonradiative_capture_eV": null, "emission_peak_if_radiative_eV": 3.3, "emission_width_at_300_K_eV": 0.44}}, "structure": {"cell": {"a": 4.675, "b": 5.725, "c": 4.912, "beta": 90.56}, "sites": [["Zn", "2e", 0, 0.1795, 0.25], ["W", "2f", 0.5, 0.683, 0.25], ["O", "4g", 0.2438, 0.124, 0.5969], ["O", "4g", 0.2832, 0.394, 0.0635]], "relaxed_in": "r²SCAN", "starting_structure": "a measured one from the Crystallography Open Database"}, "ground_state": {"method": "r²SCAN", "program": "our DFT code", "energy_above_hull_meV_per_atom": 0, "magnetic_order": "none"}, "notes_on_the_results": {"notes": ["Aligned by the mean electrostatic potential, HSE06's valence-band top lies 0.80 eV below r²SCAN's, and its conduction-band bottom 0.41 eV above r²SCAN's, whose gap is 3.18 eV with the supercell's settings. These values leave out spin–orbit coupling, which hardly changes the ground state's gap. Unless it is said below, a deep level stays put while those edges move, so its depth changes by that edge's shift.", "The formation energies and levels are from single points in our DFT code with r²SCAN, at the same k-point, on the structures that VASP relaxed: the perfect cell's and the defect's at charges of +2, +1 and 0. The elements' energies are our DFT code's too, as the chemical potentials are. The structures, the spins, the orbitals that decide which states count and the relaxation that follows a capture are VASP's. So are r²SCAN's own gap and band edges above, and the energy by which the perfect crystal traps a carrier, which therefore compares only roughly with the energies here.", "It isn't clear whether one of its orbitals shifts with a band edge from r²SCAN to HSE06, which leaves its donor level and its acceptor level unsettled.", "At a charge of +2, it has 6 O at 2.03 to 2.07 Å. At a charge of +1, with one unpaired electron and 75% of the atoms' spin on three W, it has 6 O at 2.02 to 2.07 Å. At a charge of 0, it has 6 O at 2.01 to 2.08 Å.", "From its element at 0 K, whatever else that would form, it costs 0.11 eV less.", "Where a closed shell's last filled and first empty orbitals lay close in energy and were at least partly localised, our DFT code relaxed it in r²SCAN both without spin and as a triplet. For the charge of 0, where they lay 0.13 eV apart, the triplet lies 0.28 eV higher than the closed shell once the spread carriers have moved with the band edges (0.13 eV lower before). So the spin at 0 is unsure in r²SCAN. No state with opposed spins and no net moment was sought.", "For the charge of 0 the higher spin is passed over only for how its spread carriers are counted. With the true, wider gap the defect might hold them otherwise than in r²SCAN, and that spin might then be the lower. So the energy at a charge of 0 turns on that, and isn't settled. That leaves the list of stable charges and the level (+1/0) unsettled.", "At a charge of +1 the defect can capture a hole from the valence-band top, which frees 3.70 eV. The atoms then move, by 1.2 amu^½ Å in mass-weighted distance, and give 0.41 eV to phonons, so the emission peaks at 3.30 eV. Of that relaxation, 0.26 eV is the correction for the cell's size, mostly for the ions' polarisation beyond it. The motion and its forces are only those within the cell. By the forces that set off that motion, the phonons' mean energy is 76 meV. That makes the band 0.41 eV wide at half its height in the cold, and 0.44 eV at 300 K. The classical barrier to capture and the Huang–Rhys factor are too sensitive to the small forces that were left on the initial structure to be given. Any error in HSE06's gap passes into these energies. Stiff modes rule the phonons' mean energy, so a Huang–Rhys factor made from it would be a lower bound. The hole is taken from its band's edge, though by this method it first traps itself in this crystal, by 0.41 eV, which would lower the zero-phonon line by as much. In our tests in GaN, this method's emission peaks were 0.15 to 0.9 eV too low.", "No run was made at a negative charge, since the search stops where PBEsol shows no level of the defect's own for more electrons, so such a state isn't ruled out.", "These numbers aren't settled, and are only for information. The charges that came out stable are +2, +1 and 0. With the Fermi level at the valence-band top, the formation energy came out at 3.38 eV at a charge of 0. Counted from the valence-band top, the runs put the level (+1/0) at 4.27 eV.", "O₂ is taken as no richer than at 1000 K and 1 bar, and all else is at 0 K. With the Fermi level less than 2.30 eV above the valence-band top its energy is below zero, so it would form until it had pushed the Fermi level back.", "Each charge's spin was chosen in PBEsol, unless a triplet was run as above, and at a k-point that splits degenerate levels, so a higher one may be the true one. Only its likeliest places were calculated, so a lower one may have been missed. Only the nearest neighbours are listed, so longer bonds may be left out. In such a compound of W, HSE06's gap may be too wide as well as too narrow, and the levels' depths err with it. The edges' error also passes into the formation energies of charged states, and of those with a shallow or localised carrier.", "The remaining notes are on the crystal's structure and ground state.", "Learned potentials relaxed some other structures of this formula and put them higher, and DFT didn't calculate them, so one may still be lower."]}, "run_times": {"this_property": ["Our DFT code, r²SCAN single point, 5 runs: from 9 s (12 atoms, 72 k-points) to 71 s (97 atoms, 1 k-point, spin-polarised, charged cell) on 4 vCPUs (Intel Xeon), summing to 3.5 min.", "Our DFT code, HSE06 single point with band energies (12 atoms, 48 k-points, bands at 5 k-points): 36 s on 16 vCPUs (AMD EPYC).", "Our DFT code, r²SCAN single point with band energies (12 atoms, 160 k-points, bands at 4 k-points): 10 s on 4 vCPUs (Intel Xeon 6975P-C).", "Our DFT code, r²SCAN DFPT Γ-point phonons, permittivity and Born charges with their ground state (12 atoms, 72 k-points, further k-points of its own for the field's response): 55 s on 4 vCPUs (Intel Xeon 6975P-C).", "pydefect, finite-size charge corrections, 8 runs: 2 to 3 s each on 4 vCPUs, summing to 19 s.", "Our DFT code, r²SCAN relaxation of a supercell's atoms, to compare its spins, 2 runs (97 atoms, 1 k-point): 47 s (2 steps) and 2.5 min (spin-polarised, 3 steps) on 4 vCPUs.", "Its runs, timed or not, include those on the perfect crystal, and any on an element, but not those behind its hull of competing phases."]}}